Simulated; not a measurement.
{"formula": "Rb2KInF6", "space_group": "P2_1/c", "property": "Seebeck coefficient against doping and temperature", "of": {"carriers": "holes"}, "method": {"name": "Boltzmann equation at a constant relaxation time, on HSE06's bands with spin–orbit coupling, as our own script fitted them to its levels and r²SCAN's", "program": "The DFT code and BoltzTraP2 26.3.1", "known_error": "In our only tests with gaps over 1 eV in r²SCAN, on three oxides and TiCoSb, whose gaps reach 2.2 eV, it fell short of all 14 measured coefficients, typically by a third."}, "notes": ["BoltzTraP2 interpolated the bands from 214 k-points that symmetry leaves distinct, and misses further points near the edges by about 2 meV.", "Each mass is that of one parabolic band with as many holes and the same conductivity or Seebeck coefficient.", "The values without an axis are for grains of all orientations side by side. In so low a symmetry the axes are the conductivity's principal ones, which are found anew at each doping and temperature.", "While one sign of carrier conducts, the coefficient depends on how the relaxation time changes with energy, and not on its length. The second set of values has scattering in proportion to the density of states, which in doped crystals missed measurements by more, nearly always falling short, and sometimes had the wrong sign.", "Doping only moves the Fermi level in the static crystal's bands, which is crude at 10²¹ per cm³. Phonon drag and polarons are left out, and whether the crystal can be so doped or so heated isn't calculated.", "The remaining notes are on the crystal's structure and ground state.", "The gap of a halide in r²SCAN is typically 25 to 35% too narrow, by our tests."], "caution": "Some of these results are doubtful; see the notes after them.", "structure": {"cell": {"a": 6.389, "b": 6.48, "c": 11.075, "beta": 125.08}, "sites": [["Rb", "4e", 0.259, 0.0378, 0.75], ["K", "2a", 0, 0, 0], ["In", "2d", 0.5, 0, 0.5], ["F", "4e", 0.2035, 0.0247, 0.2772], ["F", "4e", 0.2754, 0.6875, 0.0354], ["F", "4e", 0.3599, 0.2404, 0.0432]], "relaxed_in": "r²SCAN", "starting_structure": "a measured one from the Crystallography Open Database"}, "values": {"net_doping_per_cm3": [1e+18, 1e+19, 1e+20, 1e+21], "seebeck_coefficient_microvolt_per_K": {"300 K": [834, 635, 437, 238], "600 K": [866, 667, 468, 268], "900 K": [882, 684, 485, 285]}, "seebeck_coefficient_with_scattering_by_density_of_states_microvolt_per_K": {"300 K": [806, 608, 411, 224], "600 K": [860, 661, 463, 264], "900 K": [877, 679, 480, 280]}, "seebeck_coefficient_by_axis_microvolt_per_K": {"best conducting": {"300 K": [826, 628, 430, 232], "600 K": [862, 664, 465, 265], "900 K": [880, 682, 483, 283]}, "second": {"300 K": [830, 632, 434, 236], "600 K": [865, 666, 468, 268], "900 K": [882, 684, 485, 285]}, "third": {"300 K": [846, 648, 449, 249], "600 K": [870, 671, 473, 272], "900 K": [883, 685, 486, 286]}}, "conductivity_over_relaxation_time_1e18_per_ohm_m_s": {"300 K": [0.0046, 0.046, 0.46, 4.4], "600 K": [0.0032, 0.032, 0.32, 3.1], "900 K": [0.0023, 0.023, 0.23, 2.2]}, "conductivity_over_relaxation_time_by_axis_1e18_per_ohm_m_s": {"best conducting": {"300 K": [0.005, 0.05, 0.5, 4.7], "600 K": [0.0033, 0.033, 0.33, 3.2], "900 K": [0.0023, 0.023, 0.23, 2.2]}, "second": {"300 K": [0.0047, 0.047, 0.46, 4.5], "600 K": [0.0032, 0.032, 0.32, 3.1], "900 K": [0.0023, 0.023, 0.23, 2.2]}, "third": {"300 K": [0.0042, 0.042, 0.42, 4.1], "600 K": [0.0031, 0.031, 0.31, 3.0], "900 K": [0.0022, 0.022, 0.22, 2.2]}}, "fermi_level_below_the_valence_band_top_eV": {"300 K": [-0.19, -0.13, -0.07, -0.01], "600 K": [-0.44, -0.32, -0.2, -0.07], "900 K": [-0.69, -0.52, -0.34, -0.15]}, "conductivity_mass_in_electron_masses": {"300 K": [6.1, 6.1, 6.1, 6.4], "600 K": [8.7, 8.7, 8.8, 9.1], "900 K": [12, 12, 12, 13]}, "seebeck_mass_in_electron_masses": {"300 K": [14, 14, 14, 13], "600 K": [8.9, 8.9, 8.9, 8.5], "900 K": [6.7, 6.7, 6.7, 6.5]}, "highest_power_factor_over_relaxation_time_1e10_W_per_m_K2_s": {"300 K": 25, "600 K": 22, "900 K": 18}, "doping_at_that_power_factor_per_cm3": {"300 K": 1e+21, "600 K": 1e+21, "900 K": 1e+21}, "seebeck_coefficient_at_that_power_factor_microvolt_per_K": {"300 K": 238, "600 K": 268, "900 K": 285}, "gap_of_these_bands_eV": 7.65}, "ground_state": {"method": "r²SCAN", "program": "dft", "energy_above_hull_meV_per_atom": 0, "magnetic_order": "none"}, "notes_on_the_results": {"notes": ["The holes are so heavy that they may hop rather than move in bands, which the calculation assumes.", "The bands are r²SCAN's, corrected by a fit to HSE06's own levels at 48 k-points. Near the edges the fit misses a point that is left out of it by about 10 meV, on average.", "The bands have a gap of 7.65 eV, against a gap of 6.37 eV in r²SCAN with spin–orbit coupling.", "Within 0.3 eV of their top, the valence bands have maxima at the zone-boundary point k = (0.5, 0, 0) (one valley), at the zone-boundary point k = (0.5, 0, −0.5) (one valley, 0.01 eV lower), at the zone-boundary point k = (0.5, 0, 0) (one valley, shared by 2 bands, 0.02 eV lower), at the zone-boundary point k = (0, 0.5, 0.5) (one valley, shared by 2 bands, 0.02 eV lower) and further off at other points. Here k is in the reciprocal axes of the conventional cell. Near the valence band's top the fit misses one of HSE06's own levels by 45 meV, so a valley there may be only the fit's, and the holes' masses and coefficients may be well off. Valleys with a barrier of under 15 meV between them count as one.", "The highest power factor is sought among the dopings of 10¹⁷ to 10²¹ per cm³ that give the coefficient the carriers' own sign, and leave the Fermi level within 0.5 eV of the gap. At 300, 600 and 900 K it is still rising at one of those limits."]}, "run_times": {"this_property": ["r²SCAN+SOC single point with band energies, 7 runs (20 atoms, 24 k-points): from 13 s (bands at 6 k-points) to 54 s (bands at 57 k-points) on 16 vCPUs (Intel Xeon), summing to 4.6 min.", "Gaussian-process model of a hybrid's correction to the bands, 4 runs: 1 to 2 s each on 4 vCPUs (Intel Xeon), summing to 6 s.", "HSE06+SOC single point with band energies, 4 runs (20 atoms, 12 k-points, light settings): from 81 s (bands at 9 k-points) to 2.7 min (bands at 12 k-points) on 32 vCPUs (Intel Xeon), summing to 7.6 min.", "BoltzTraP2, band interpolation and Boltzmann transport (20 atoms, 30 bands, 214 irreducible k-points): 5 s on 4 vCPUs (Intel Xeon).", "BoltzTraP2, band interpolation and search for valleys (20 atoms, 30 bands, 214 irreducible k-points): 2 s on 4 vCPUs (Intel Xeon).", "Together these used 5.3 vCPU-hours."]}}